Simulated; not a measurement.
{"formula": "Sr2MnHfO6", "space_group": "P4/mmm", "property": "magnetic ground state among collinear orders", "method": {"name": "r²SCAN+U (U = 1.7 eV on Mn)", "program": "dft", "known_error": "On oxides and halides with a U in our tests, it told rightly whether a magnet has a net moment or is an antiferromagnet in 158 of 184, missed measured ordered moments by 0.3 μB on average, and gave an order to 10 of 11 that really have none. Its competing phases and elements may have used any of our builds. Put on one zero, their energies agreed within 0.13 meV per atom in nine of ten, but about one magnetic run in fifty ended in another state."}, "notes": ["The moments are spins alone, and a site's is that within a sphere whose radius is about 0.4 of its atom's shortest bond.", "A label such as O3 counts that element's sites, in the structure's order.", "The values with spin–orbit coupling rest on a further run, with no atom moved and the spins started along c. All the others leave it out.", "In our tests on oxides, the gap in r²SCAN with a U missed measured ones by 0.5 eV on average, and was about as often too wide as too narrow."], "caution": "Some of these results are doubtful; see the notes after them.", "structure": {"cell": {"a": 4, "c": 7.856}, "sites": [["Sr", "2g", 0, 0, 0.2344], ["Mn", "1c", 0.5, 0.5, 0], ["Hf", "1d", 0.5, 0.5, 0.5], ["O", "2e", 0, 0.5, 0.5], ["O", "2f", 0, 0.5, 0], ["O", "2h", 0.5, 0.5, 0.2353]], "relaxed_in": "r²SCAN+U (U = 1.7 eV on Mn)", "starting_structure": "a guess, made by putting other elements into a known structure and scaling its cell"}, "values": {"magnetic_order": "antiferromagnetic", "kind_of_order_is_decided_in_this_method": true, "net_moment_μB_per_formula_unit": 0.0, "site_moments_μB": {"Mn": [2.57, -2.57], "O3": [0.03, -0.03]}, "with_spin_orbit": {"sizes_of_spin_moments_μB": {"Mn": 2.57}}, "without_it_on_the_same_k_points": {"sizes_of_spin_moments_μB": {"Mn": 2.57}}, "list_of_orders": [{"order": "spins opposed in half of the Mn–Mn pairs at 4.01 Å and all at 7.86 Å", "energy_meV_per_magnetic_atom": -1.9}, {"order": "spins opposed in half of the Mn–Mn pairs at 4.01 Å and none at 7.86 Å", "energy_meV_per_magnetic_atom": -1.8}, {"order": "the ground state's order (spins opposed in all of the Mn–Mn pairs at 4.01 Å and all at 7.86 Å)", "energy_meV_per_magnetic_atom": -1.4}, {"order": "spins opposed in all of the Mn–Mn pairs at 4.01 Å and none at 7.86 Å", "energy_meV_per_magnetic_atom": -0.5}, {"order": "parallel spins", "energy_meV_per_magnetic_atom": 0}]}, "ground_state": {"method": "r²SCAN+U", "program": "dft", "energy_above_hull_meV_per_atom": 69}, "notes_on_the_results": {"notes": ["By their coarse meshes of k-points, the list's energies can be several meV off.", "The crystal lies 69 meV per atom above another structure of this formula, one built by analogy with a form of Sr₂MnMoO₆, in space group I4/m.", "Spins are opposed in all of the Mn–Mn pairs at 4.00 Å and in none at 5.66 Å. The spins form alternating (111) layers, 2.7 Å apart. The pairs that O bridges at over 140° are Mn–O–Mn at 4.00 Å (180°), all opposed.", "This is the lowest state found from 14 collinear starts. The list's distances and energies, per Mn, are from rougher runs with fewer k-points, on the structure relaxed from parallel spins. With the two compared states relaxed and with the full k-points, this state lies 1.8 meV per Mn below parallel spins. The order that is lowest in the list has no final run to set against this one, so the pattern of the opposed spins is in doubt. The list leaves out further states, from −0.4 up. In the list, the states at −1.9, −1.8 and 0 are metals.", "The electrons with a U may settle in several states, and this is the lowest that a search found in this cell."]}}